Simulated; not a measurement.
{"formula": "CsH", "space_group": "Fm-3m", "property": "surface energy and band edges", "of": {"face": "(1 1 0)", "termination": "half a plane of CsH, with CsH at 2.22 Å beneath it as cut"}, "method": {"name": "r²SCAN+rVV10 on a slab, with HSE06 for the band edges that are marked so", "program": "dft", "known_error": "In our tests on ten faces, ionisation energies were on average 0.4 eV off in HSE06 and 0.8 in r²SCAN, and up to 1.1 and 1.7 too low (MgO), and seven faces' affinities 0.3 and 0.4 eV off on average, and up to 0.9 and 1.2; the surface energy is untested."}, "notes": ["The cut leaves half of one plane on each side, and a face that ends in a whole plane can have very different values.", "The cut breaks 14.3 Cs–H (3.14 Å) bonds per nm², for the two new faces together.", "The slab is bare and stoichiometric. A learned potential (PET-OMat) chose its cut and starting positions, from which r²SCAN+rVV10 relaxed it, with its middle held. A reconstruction may have been missed.", "The remaining notes are on the crystal's structure and ground state.", "A real form can lie above another if it is made at high pressure or temperature. DFT can also misrank two forms, as r²SCAN puts rutile above anatase, and hcp Co above bcc.", "The gap in r²SCAN+rVV10 is typically 20 to 30% too narrow, by our tests."], "values": {"surface_energy_J_per_m2": 0.25, "ionisation_energy_eV": 3.4, "electron_affinity_eV": 0.85, "ionisation_energy_hse06_eV": 3.82, "electron_affinity_hse06_eV": 0.6, "gap_at_face_eV": 2.55, "tensile_surface_stress_averaged_over_directions_N_per_m": 0.1, "outer_atoms_move_out_from_slab_middle_A": {"Cs": -0.07, "H": -0.16}}, "structure": {"cell": {"a": 6.288}, "sites": [["Cs", "4a", 0, 0, 0], ["H", "4b", 0.5, 0.5, 0.5]], "relaxed_in": "r²SCAN+rVV10", "starting_structure": "a measured one from the Crystallography Open Database", "slab": {"atoms": 40, "thickness_A": 22.2, "surface_cell": {"a": 6.29, "b": 8.89, "gamma": 90.0}}}, "ground_state": {"method": "r²SCAN+rVV10", "program": "dft", "energy_above_hull_meV_per_atom": 6, "magnetic_order": "none"}, "notes_on_the_results": {"notes": ["Another cut of this face gives 0.29 J/m².", "The remaining notes are on the crystal's structure and ground state.", "The crystal lies 6 meV per atom above another structure of this formula, one from the Materials Project in space group Pm-3m."]}, "run_times": {"this_property": ["The learned potential PET-OMat, first guess at the structure, which DFT may not use (2 atoms): 9 s on 4 vCPUs (AMD EPYC).", "The learned potential PET-OMat, screening and relaxations of candidate slabs, 3 runs (at most 128 atoms): from 24 s (1 face) to 64 s (8 faces) on 16 vCPUs (AMD EPYC), summing to 1.9 min.", "r²SCAN+rVV10 relaxation in a fixed cell, 2 runs (16 k-points, cell with vacuum): 18 s (14 atoms, 2 steps) and 20 s (10 atoms, 4 steps) on 4 vCPUs (Intel Xeon).", "r²SCAN+rVV10 relaxation in a fixed cell, 8 runs (cell with vacuum): from 6 s (14 atoms, 12 k-points, 4 steps) to 45 s (40 atoms, 6 k-points, 3 steps) on 16 vCPUs (Intel Xeon), summing to 2.8 min.", "r²SCAN+rVV10 single point, 15 runs: from 6 s (2 atoms, 200 k-points) to 39 s (20 atoms, 20 k-points, cell with vacuum) on 4 vCPUs (Intel Xeon), summing to 3.8 min.", "r²SCAN+rVV10 single point, 4 runs (cell with vacuum): from 9 s (24 atoms, 15 k-points) to 29 s (40 atoms, 12 k-points) on 16 vCPUs (Intel Xeon), summing to 61 s.", "r²SCAN+rVV10 single point with band energies, 5 runs (cell with vacuum): from 7 s (14 atoms, 25 k-points, bands at 23 k-points) to 50 s (40 atoms, 12 k-points, bands at 16 k-points) on 16 vCPUs, summing to 2.1 min.", "r²SCAN+rVV10 single point with band energies (2 atoms, 5×5×5 k-mesh, bands at 1 k-point): 6 s on 4 vCPUs (Intel Xeon).", "HSE06 single point with band energies (2 atoms, 5×5×5 k-mesh, bands at 1 k-point): 6 s on 16 vCPUs (AMD EPYC).", "HSE06 single point, 5 runs (cell with vacuum): from 6 s (10 atoms, 9 k-points) to 26 s (28 atoms, 4 k-points) on 16 vCPUs, summing to 86 s.", "Together these used 2.8 vCPU-hours.", "These runs were for 5 cuts of its faces together."]}}